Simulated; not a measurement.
{"formula": "Cs5P2I2", "space_group": "Cmce", "property": "orbital make-up of the electronic states", "method": {"name": "r²SCAN+rVV10, with Löwdin's projections of the states", "program": "our DFT code", "known_error": "In our tests on 61 crystals, our DFT code and VASP agreed within 0.05 eV on a centre and 1 point on a share nine times in ten, but another choice of orbitals often changes a share by 10 to 60% of itself, and typically moves a centre by 0.1 eV, or by 0.3 for an early metal's d and 0.7 for a metal's p."}, "notes": ["Our DFT code projects the states on free atoms' orbitals, made orthogonal by Löwdin's method, and our own script averages over energy, so counts and shares are approximate.", "A shell's centre is the mean energy of the middle 80% of its filled states, over all its element's atoms, and its marks are the means around their 10% and 90% points. Its count includes its share of the bonds, so a formally empty shell has one too.", "Energies are from the valence-band top, and states are counted down to −17 eV. A shell may have gaps between its marks, so its centre is a mean and needn't be a level. Weight in a distant band can pull a mark far out, and the centre too.", "The shares of the highest filled and the lowest empty state are means over any states that are degenerate with them. Those within 0.3 eV can differ, since a flatter band nearby can outweigh that state.", "The rest of the states lies in shells that aren't named, such as most elements' outer s, or in no orbital, as between the atoms. Most metals' empty p shells aren't projected on, so their neighbours' counts and shares take in part of that weight.", "The empty d shell of Cs isn't projected on, so the other atoms' shares take in part of that weight.", "These states are calculated without spin–orbit coupling, which would split Cs 5p and I 5p.", "The remaining notes are on the crystal's structure and ground state.", "r²SCAN+rVV10 can choose the wrong magnetic order, or give one to a crystal that really has none."], "caution": "The crystal's structure or ground state is in some doubt; see the notes after the results.", "structure": {"cell": {"a": 18.107, "b": 9.334, "c": 9.343}, "sites": [["Cs", "4a", 0, 0, 0], ["Cs", "16g", 0.1245, 0.1958, 0.3048], ["P", "8f", 0, 0.0818, 0.5817], ["I", "8d", 0.2179, 0, 0]], "relaxed_in": "r²SCAN+rVV10", "starting_structure": "a calculated one from the Alexandria database"}, "values": {"filled_shells": {"Cs 5p": {"electrons_per_atom": 6.0, "centre_eV": -10.35, "lower_mark_eV": -11.1, "upper_mark_eV": -10.0}, "P 3p": {"electrons_per_atom": 4.2, "centre_eV": -2.17, "lower_mark_eV": -5.5, "upper_mark_eV": -0.4}, "I 5p": {"electrons_per_atom": 5.7, "centre_eV": -4.08, "lower_mark_eV": -4.4, "upper_mark_eV": -3.7}}, "shares_within_0.3_eV_of_the_valence_band_top_percent": {"P 3p": 83, "the rest": 17}, "shares_within_0.3_eV_of_the_conduction_band_bottom_percent": {"P 3p": 78, "I 5p": 1, "the rest": 21}, "shares_of_the_highest_filled_state_percent": {"P 3p": 88, "the rest": 12}, "shares_of_the_lowest_empty_state_percent": {"P 3p": 71, "the rest": 29}, "other_spins_edge_below_the_valence_band_top_eV": 0.18, "other_spins_edge_above_the_conduction_band_bottom_eV": 1.12, "top_and_bottom_have_opposite_spins": false}, "ground_state": {"method": "r²SCAN+rVV10", "program": "our DFT code", "energy_above_hull_meV_per_atom": 26, "magnetic_order": "ferromagnetic", "kind_of_order_is_decided_in_this_method": false}, "notes_on_the_results": {"notes": ["The highest energy at which Cs 5p holds most of the states is −9.83 eV, and the next band begins 1.85 eV above that.", "The remaining notes are on the crystal's structure and ground state.", "The magnetic order is undecided, since a rougher run with opposed spins, which are slight within the atomic spheres, ended near or below parallel spins and wasn't followed up.", "In r²SCAN+rVV10, a gap as narrow as this crystal's is often half the real one, or less."]}, "run_times": {"this_property": ["Our DFT code, r²SCAN+rVV10 single point with density of states (18 atoms, 48 k-points, 294-point k-mesh for the density of states, spin-polarised): 3.6 min on 16 vCPUs (Intel Xeon)."]}}